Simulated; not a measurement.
{"what": "the N 1s, Hf 4f, Mo 3d and O 1s XPS lines at a defect", "defect": "N in place of O", "place": "1.4 Å from the electrode's outer plane at interface 1", "stack": "monoclinic HfO₂(010) between Mo(110) electrodes", "series": ["XPS lines: Impurities in place of O at interface 1, in a stack of monoclinic HfO₂(010) between Mo(110) electrodes, by the element", "XPS lines: N in place of O at the interface, for monoclinic HfO₂ between electrodes, by the electrode"], "model": "The clean cell has 243 atoms and an area of 107 Å², with sides of 10.6 and 10.2 Å. It repeats the electrode and the oxide with no vacuum, so it's a shorted capacitor with two interfaces, whose outer planes of metal are 21.0 Å apart. The electrode is 5 atomic planes of bcc Mo(110). It's strained by +2.5% and −1.0% in the plane, to fit the oxide, which has r²SCAN's lattice. The oxide has its exact formula, with no further oxygen for the electrode. From interface 1 to 2, its planes of 8 cations have 8, 16, 16, 16, 16, 16, 16 and 8 O atoms before, between and after them. The learned potential PET-MAD annealed its faces from 2200 K, with springs that kept the electrode whole and the layers from mixing. r²SCAN took the lowest of 3 such stacks, tried 14 local disturbances on it (none of the last round lowered it by over 0.06 eV), and relaxed its atoms and period. It is one model, and a real interface has many structures.", "method": "XPS binding energies by ΔSCF in VASP 6.6.1, with plane waves to 420 eV and PAW potentials, in the meta-GGA r²SCAN, the meta-GGA LAK and the GGA PBEsol, each self-consistent. A binding energy is the total energy with one core electron taken from one atom, less the ground state's, with the atoms held. The valence electrons relax about the hole. The hole is spherical and has no spin, and the other core electrons are frozen, so there are no multiplets, spin–orbit splittings, satellites or widths. The structures were relaxed beforehand in our DFT code's r²SCAN. The runs have the one k-point (¼, ¼, 0), 0.2 eV of Gaussian smearing and no spin. The electron goes to the Fermi level, so the cell stays neutral. The hole's periodic images are removed by this study's own model of a Gaussian charge between grounded plates, with the oxide's calculated optical permittivity. The metal's electrons screen the hole, partly on its own atom, whose gain is counted in the bands within about 1 eV of the Fermi level. Holes are made only in the metal and within about 5.5 Å of it, since in so small a cell a further one and its images can pull the oxide's conduction band down to the Fermi level. The defect has the lowest form that a search found near its site, from starts that were built by rule or proposed by learned potentials. It's named as it was built, and its bonds show what it became. Only a few of the added and near atoms have a hole. Most near ones were picked for a bond to an added atom or for the largest change of their potential in our DFT code, so they aren't typical. The Fermi level sets its charge. Its own images are removed by that model too, with the static permittivity and a charge that is fitted to the far atoms' levels. The PAW files are Hf_sv_GW, Mo_sv, N and O. Where mixing didn't settle, a run went on by direct minimisation, and any error from FEXCP is that first try's.", "known_errors": "Against measurements, this study's HSE06 values (r²SCAN's at metals) were off on average by 0.32 eV (28.4%) in 55 shifts of atoms at interfaces or defects (with the right sign in 50 of the 51 of 0.3 eV or more), 0.33 eV (12.1%) in 16 shifts between layers (with the right sign in 16 of the 16 of 0.3 eV or more) and 0.42 eV (42% of a typical shift of 1 eV) in 38 lines counted from another element's or from a metal's Fermi level. Our marks are 25% with nine right signs in ten for each of the first two groups, and 0.5 eV for the third. By those, the first misses. Without GeO₂'s values, whose miss led us to change Ge's PAW file, the first group was 0.29 eV (26.6%) off, and the first misses. 49 more measured values have no calculated one. A measured peak's assignment to a bonding is itself often inferred, and some were measured on another shell, as Ga's and Ge's 3d. Of the shifts in the first two groups, O's 12 were 0.50 eV (32.1%) off. As a test of the frozen core, HSE06's shifts between gas molecules were set against all-electron ΔSCF in PySCF: N 1s was, on average over 5 shifts, 0.07 eV (2%) off; Hf 4f was, on average over 3 shifts, 0.29 eV (21%) too large; Mo 3d was, in one shift, 0.33 eV (7%) too large; O 1s was, on average over 15 shifts, 0.02 eV (1%) off. The oxide's binding energies include this model's interface dipole, and are probably too high: against 18 measurements, such stacks' barriers for electrons in our DFT code's HSE06 were 0.8 eV off on average (25%) with oxidised interfaces and 1.3 eV (42%) with stoichiometric ones, mostly too low. In r²SCAN, in two stacks on Ru, a 4 × 4 mesh of k-points lowered the metal's line by 0.12 to 0.13 eV, which can be most of a metal atom's shift, and six of the oxide's by up to 0.06 eV (6% of a shift of 1 eV). In four stacks, twice the area moved eight of the oxide's lines by −0.07 to +0.12 eV. It raised most those whose hole draws part of an electron into the oxide, as happens where the barrier is low. ", "notes": ["No value is given where the hole and its periodic images pull an empty level of the oxide down to the Fermi level, and so draw electrons from the metal, which sudden photoemission need not do. That is so in r²SCAN, LAK and PBEsol for Hf108 in the clean stack.", "A hole within 3.5 Å of the metal can take much of an electron from it. Its value is then that of this well-screened state, which lies up to about 1 eV under the poorly screened one, may hold only part of the line's intensity, and doesn't count in a mean line. That is so in r²SCAN, LAK and PBEsol for Hf91 in the clean stack and Hf91 with the defect."], "conventions": "A shift is positive where the binding energy is higher, and counts from a layer's mean line in the clean stack: Hf 4f and O 1s from that of the monoclinic HfO₂(010) and Mo 3d from that of the electrode. A mean line is that of the layer's regular inner atoms, with their mean initial state and the mean screening of up to three of them. In the oxide they are those 3 to 5.5 Å from the metal, which screens them more than it would a thick film, and so unevenly that this zero is uncertain by a few tenths of an eV. A shift's initial-state part is that of the core's Kohn–Sham level in the ground state, and its final-state part is the rest, which comes from how the hole is screened. Each binding energy is calculated as a difference from the same line in a gas, and put on an absolute scale by the measured N 1s at 405.56 eV in NH₃ (as given in Huang, J. Chem. Theory Comput., 20, 7990, 2024), Mo 3d₅/₂ at 233.9 eV in Mo(C₅H₅)₂H₂ (as given in Wiebelhaus, Inorg. Chem.) and O 1s at 539.9 eV in H₂O (as given in Huang, J. Chem. Theory Comput., 20, 7990, 2024). A shift uses no measured value. Bader charges are our DFT code's, in r²SCAN, without the hole. Atoms keep their numbers in the clean stack. A depth counts from the plane that divides two layers, which an interface's own atoms can lie on either side of. Added atoms follow the last. A change is an atom's binding energy with the defect, less its own in the clean stack. Places in Å count from the defect's centre, with z across the layers.", "mean_lines_of_the_clean_stack": [{"line": "Mo 3d", "layer": "electrode", "inner_atoms": 15, "of_which_a_hole_counts_in_the_mean": 1, "shift_eV": "the zero", "Mo 3d₅/₂ binding energy from the Fermi level, eV": {"r²SCAN": 228.13, "LAK": 228.18, "PBEsol": 228.18}, "standard_deviation_of_their_initial_state_shifts_in_PBEsol_eV": 0.02}, {"line": "Hf 4f", "layer": "monoclinic HfO₂(010)", "inner_atoms": 10, "of_which_a_hole_counts_in_the_mean": 0, "shift_eV": "the zero", "standard_deviation_of_their_initial_state_shifts_in_PBEsol_eV": 0.03}, {"line": "O 1s", "layer": "monoclinic HfO₂(010)", "inner_atoms": 32, "of_which_a_hole_counts_in_the_mean": 3, "shift_eV": "the zero", "O 1s binding energy from the Fermi level, eV": {"r²SCAN": 531.12, "LAK": 531.06, "PBEsol": 531.22}, "standard_deviation_of_their_initial_state_shifts_in_PBEsol_eV": 0.32, "part of the line that is screening by the other layers, in the continuum model, eV": -0.31}], "the_same_atoms_in_the_clean_stack": [{"atom": "Hf91", "place": "2.9 Å into the monoclinic HfO₂(010) from the electrode's outer plane at interface 1", "bonds_angstrom": {"O107": 2.065, "O78": 2.095, "O97": 2.153, "O79": 2.154, "O95": 2.177, "O83": 2.186, "O101": 2.231}, "bader_charge": 2.69, "Hf 4f binding energy from the Fermi level, less that of gaseous HfF₄ from the vacuum, eV": {"r²SCAN": -8.54, "LAK": -8.38, "PBEsol": -8.56}, "its_gain_of_electrons_with_the_hole_in_r²SCAN": 0.49}, {"atom": "Mo61", "place": "in the electrode's outer plane at interface 1", "bonds_angstrom": {"O79": 2.146, "Mo49": 2.603, "Mo64": 2.629, "Mo67": 2.631, "Mo46": 2.654, "Mo73": 2.869, "Mo48": 3.05, "Mo47": 3.078, "Mo72": 3.164, "Mo65": 3.217}, "bader_charge": 0.06, "Mo 3d shift, eV": {"r²SCAN": -0.21, "LAK": -0.23, "PBEsol": -0.18}, "parts_of_PBEsol's_shift_eV": {"initial_state": -0.12, "final_state": -0.06}, "Mo 3d₅/₂ binding energy from the Fermi level, eV": {"r²SCAN": 227.93, "LAK": 227.95, "PBEsol": 228.0}}, {"atom": "O81", "place": "1.7 Å into the monoclinic HfO₂(010) from the electrode's outer plane at interface 1", "bonds_angstrom": {"Hf89": 2.08, "Hf85": 2.104, "Mo72": 2.162, "Mo73": 2.261}, "bader_charge": -1.33, "O 1s shift, eV": {"r²SCAN": -0.38, "LAK": -0.45, "PBEsol": -0.25}, "parts_of_PBEsol's_shift_eV": {"initial_state": 0.36, "final_state": -0.61}, "O 1s binding energy from the Fermi level, eV": {"r²SCAN": 530.74, "LAK": 530.61, "PBEsol": 530.97}, "its_gain_of_electrons_with_the_hole_in_r²SCAN": -0.03}], "with_the_defect": [{"place": "1.4 Å outside the electrode's outer plane at interface 1", "new_bonds_angstrom": {"Mo61–N244": 2.07, "Mo62–N244": 2.13, "Mo73–N244": 2.26, "Hf84–N244": 2.24, "Hf91–N244": 2.2}, "atoms_with_a_hole": [{"atom": "N244", "which": "added", "place": "1.4 Å outside the electrode's outer plane at interface 1", "bonds_angstrom": {"Mo61": 2.075, "Mo62": 2.128, "Hf91": 2.204, "Hf84": 2.239, "Mo73": 2.257}, "bader_charge": -1.61, "N 1s binding energy from the Fermi level, eV": {"r²SCAN": 396.89, "LAK": 396.69, "PBEsol": 397.25}}, {"atom": "Hf91", "which": "bonded to the added N", "place": "2.9 Å into the monoclinic HfO₂(010) from the electrode's outer plane at interface 1", "bonds_angstrom": {"O107": 2.096, "O78": 2.118, "O97": 2.168, "O83": 2.179, "N244": 2.204, "O95": 2.209, "O101": 2.291}, "bader_charge": 2.62, "Hf 4f binding energy from the Fermi level, less that of gaseous HfF₄ from the vacuum, eV": {"r²SCAN": -8.81, "LAK": -8.67, "PBEsol": -8.79}, "its_gain_of_electrons_with_the_hole_in_r²SCAN": 0.38, "change_eV": {"r²SCAN": -0.27, "LAK": -0.29, "PBEsol": -0.23}, "parts_of_PBEsol's_change_eV": {"initial_state": -0.18, "final_state": -0.05}}, {"atom": "Mo61", "which": "bonded to the added N", "place": "in the electrode's outer plane at interface 1", "bonds_angstrom": {"N244": 2.075, "Mo49": 2.599, "Mo46": 2.617, "Mo67": 2.621, "Mo64": 2.665, "Mo73": 2.712, "Mo48": 3.009, "Mo47": 3.077, "Mo72": 3.123, "Mo65": 3.19}, "bader_charge": 0.11, "Mo 3d shift, eV": {"r²SCAN": -0.3, "LAK": -0.3, "PBEsol": -0.29}, "parts_of_PBEsol's_shift_eV": {"initial_state": -0.29, "final_state": 0.0}, "Mo 3d₅/₂ binding energy from the Fermi level, eV": {"r²SCAN": 227.84, "LAK": 227.88, "PBEsol": 227.9}, "change_eV": {"r²SCAN": -0.09, "LAK": -0.07, "PBEsol": -0.11}, "parts_of_PBEsol's_change_eV": {"initial_state": -0.18, "final_state": 0.07}}, {"atom": "O81", "which": "2.9 Å from the defect's centre", "place": "1.8 Å into the monoclinic HfO₂(010) from the electrode's outer plane at interface 1", "bonds_angstrom": {"Hf89": 2.077, "Hf85": 2.1, "Mo72": 2.147, "Mo73": 2.233}, "bader_charge": -1.33, "O 1s shift, eV": {"r²SCAN": -0.26, "LAK": -0.34, "PBEsol": -0.14}, "parts_of_PBEsol's_shift_eV": {"initial_state": 0.48, "final_state": -0.62}, "O 1s binding energy from the Fermi level, eV": {"r²SCAN": 530.86, "LAK": 530.71, "PBEsol": 531.08}, "its_gain_of_electrons_with_the_hole_in_r²SCAN": -0.02, "change_eV": {"r²SCAN": 0.11, "LAK": 0.1, "PBEsol": 0.11}, "parts_of_PBEsol's_change_eV": {"initial_state": 0.11, "final_state": 0.0}}], "near_atoms_angstrom": {"N244": [0.0, 0.0, 0.0], "Mo61": [-0.76, -1.17, -1.53], "Mo62": [-0.6, 1.61, -1.26], "Hf91": [0.91, 1.37, 1.47], "Hf84": [-1.7, -0.86, 1.18], "Mo73": [1.83, -0.43, -1.24], "O97": [-0.39, 0.07, 2.63], "O78": [2.56, 0.88, 0.25], "O81": [2.07, -1.96, 0.37], "O83": [-0.33, 2.89, 0.51], "O101": [2.28, -0.01, 2.67], "Mo65": [-3.15, 0.94, -1.36], "Mo74": [2.42, 2.26, -1.4], "Mo47": [0.78, 0.59, -3.53], "O92": [-1.44, -2.66, 2.1], "Mo72": [1.63, -3.17, -1.35], "Hf85": [3.61, -0.78, 1.18]}, "PBEsol's initial-state changes of the near atoms' lines, with no hole, eV": {"Mo61 3d": -0.18, "Mo62 3d": -0.02, "Hf91 4f": -0.18, "Hf84 4f": -0.02, "Mo73 3d": 0.31, "O97 1s": -0.03, "O78 1s": 0.13, "O81 1s": 0.11, "O83 1s": -0.06, "O101 1s": -0.05, "Mo65 3d": -0.01, "Mo74 3d": -0.03, "Mo47 3d": -0.01, "O92 1s": -0.06, "Mo72 3d": 0.0, "Hf85 4f": 0.02}}], "agreement_of_the_functionals_on_the_changes": {"margin": 0.1, "all methods": {"on_each_atom's_sign": {"agree": 1, "disagree": 0, "too_close_to_tell": 2}, "on_each_pair's_order": {"agree": 3, "disagree": 0}}, "LAK against r²SCAN": {"on_each_atom's_sign": {"agree": 1, "disagree": 0, "too_close_to_tell": 2}, "on_each_pair's_order": {"agree": 3, "disagree": 0}, "mean_difference": -0.00333, "mean_absolute_difference_as_percent_of_the_mean_size": 10.6, "mean_absolute_difference_in_changes_between_atoms_as_percent_of_their_mean_size": 10.5}, "PBEsol against r²SCAN": {"on_each_atom's_sign": {"agree": 2, "disagree": 0, "too_close_to_tell": 1}, "on_each_pair's_order": {"agree": 3, "disagree": 0}, "mean_difference": 0.00667, "mean_absolute_difference_as_percent_of_the_mean_size": 12.8, "mean_absolute_difference_in_changes_between_atoms_as_percent_of_their_mean_size": 15.8}}, "median minutes for one hole on 32 CPUs, with each functional starting from the last one's orbitals": {"PBEsol": 13.4, "r²SCAN": 8.1, "LAK": 11.1}, "run_times": ["single points of the ground state in VASP, in PBEsol, then r²SCAN, then LAK, 2 runs (243 atoms): 4,597 to 4,722 s each on 32 vCPUs (AMD EPYC).", "single points with a core hole in VASP, in PBEsol, then r²SCAN, then LAK, 12 runs (243 atoms): 1,453 to 5,281 s each on 32 vCPUs (AMD EPYC, Intel Xeon)."]}